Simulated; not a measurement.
{"formula": "Ca2Cu2HfS5", "space_group": "C2/m", "property": "elastic stiffness", "method": {"name": "r²SCAN, from the stresses under strains of about 1% with the atoms relaxed, at 0 K", "program": "dft", "known_error": "In our tests of r²SCAN on semiconductors and insulators without moments, the bulk modulus was typically 6% from the measured one (167 crystals), and the shear modulus 4%, mostly too high (57)."}, "notes": ["The constants are the independent ones, in Voigt's notation, with x along a and y in the plane of a and b.", "The first three moduli are a polycrystal's, as Hill's means of Reuss's and Voigt's bounds, and they give the sound speeds and the Debye temperature. The hydrostatic bulk modulus is a single crystal's, in the limit of zero pressure. The minimum conductivity is Cahill's estimate of what vibrations alone would carry in the same solid fully disordered, at high temperature, and isn't the crystal's.", "An elastically stable crystal can still have unstable vibrations.", "The values leave out spin–orbit coupling.", "The remaining notes are on the crystal's structure and ground state.", "r²SCAN puts Cu's and Ag's filled d levels too high, so such a compound's gap is typically 0.6 to 1.1 eV too narrow, and can close."], "structure": {"cell": {"a": 12.538, "b": 3.761, "c": 9.156, "beta": 116.61}, "sites": [["Ca", "4i", 0.1669, 0, 0.7069], ["Cu", "4i", 0.4364, 0, 0.7011], ["Hf", "2a", 0, 0, 0], ["S", "2d", 0, 0.5, 0.5], ["S", "4i", 0.1654, 0, 0.2931], ["S", "4i", 0.3837, 0, 0.0624]], "relaxed_in": "r²SCAN", "starting_structure": "a calculated one, made by putting other elements into a structure from the Materials Project or the Crystallography Open Database and relaxing it with the learned potential PET-OMat"}, "values": {"bulk_modulus_GPa": 64.6, "shear_modulus_GPa": 32.7, "young_modulus_GPa": 84.0, "poisson_ratio": 0.28, "elastically_stable": true, "elastic_constants_GPa": {"C11": 111, "C12": 42.5, "C13": 47.1, "C22": 163, "C23": 32.9, "C33": 85.8, "C44": 27.5, "C55": 26.6, "C66": 43.9, "C15": -0.1, "C25": 0.8, "C35": -12.6, "C46": 7.8}, "density_g_per_cm3": 4.7, "hydrostatic_bulk_modulus_GPa": 62.1, "bulk_modulus_bounds_GPa": [62.1, 67.2], "shear_modulus_bounds_GPa": [30.0, 35.4], "universal_anisotropy_index": 0.98, "bulk_over_shear_modulus": 1.98, "young_moduli_along_x_y_z_GPa": [79.7, 143, 58.3], "linear_compressibilities_along_x_y_z_per_TPa": [4.02, 3.3, 8.78], "longitudinal_sound_speed_km_per_s": 4.8, "transverse_sound_speed_km_per_s": 2.64, "mean_sound_speed_km_per_s": 2.94, "debye_temperature_K": 327, "minimum_lattice_thermal_conductivity_W_per_m_K": 0.78}, "ground_state": {"method": "r²SCAN", "program": "dft", "energy_above_hull_meV_per_atom": 18, "magnetic_order": "none"}, "run_times": {"this_property": ["r²SCAN relaxation in a fixed cell for the elastic constants, 8 runs (10 atoms, 15×15×15 k-mesh): from 5.7 min (6 steps) to 16 min (7 steps) on 16 vCPUs (AMD EPYC), summing to 71 min."]}}